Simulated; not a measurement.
{"formula": "Sc2MgRh4In", "space_group": "P4/mmm", "property": "electric field gradients and quadrupole couplings", "method": {"name": "r²SCAN", "program": "dft", "known_error": "In our tests on 74 crystals, 83 quadrupole couplings of various elements lay typically 10% from the measured ones, and within 25% four times in five, though small ones can be far off."}, "notes": ["Spin–orbit coupling is left out, which can move the gradients at and beside In. In our tests it moved some heavy elements' by next to nothing, and Bi's in Bi₂Se₃ by over half."], "caution": "Some of these results are doubtful; see the notes after them.", "structure": {"cell": {"a": 4.487, "c": 6.353}, "sites": [["Sc", "1a", 0, 0, 0], ["Sc", "1d", 0.5, 0.5, 0.5], ["Mg", "1b", 0, 0, 0.5], ["Rh", "4i", 0, 0.5, 0.2536], ["In", "1c", 0.5, 0.5, 0]], "relaxed_in": "r²SCAN", "starting_structure": "a calculated one from the Open Quantum Materials Database"}, "values": {"sites": null}, "ground_state": {"method": "r²SCAN", "program": "dft", "energy_above_hull_meV_per_atom": 0, "magnetic_order": "none"}, "notes_on_the_results": {"notes": ["The gradients are for atoms at rest. Vzz is the tensor's principal value of largest size, in 10²¹ V/m², and η its asymmetry. C_Q is the size of eQVzz/h, for ¹¹⁵In, which has spin 9/2 and Q = +772 mb (Stone, IAEA, INDC(NDS)-0833, 2021). A site's number counts its element's sites in the structure's order. None is given as a value, since a gradient at In didn't settle.", "The gradient at In didn't settle, since its Vzz of about +0.09 changes by 0.10 on a coarser mesh of k-points.", "Vzz at other sites: Sc1 −0.47, Sc2 +0.42, Mg +0.03, Rh −0.60 (with η = 0.88, so of unsure sign).", "At another element's site that isn't called unsure, a coarser mesh of k-points may change the gradient by up to a quarter, or by 0.04 × 10²¹ V/m² where it is small."]}, "run_times": {"this_property": ["r²SCAN single point with electric field gradients (8 atoms, 2,916 k-points): 8 s on 16 vCPUs (AMD EPYC).", "r²SCAN single point with electric field gradients (8 atoms, 1,372 k-points): 22 s on 4 vCPUs (AMD EPYC).", "Together these used 3.6 vCPU-minutes."]}}